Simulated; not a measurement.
{"formula": "FeIr5", "space_group": "Amm2", "property": "magnetic moments under pressure", "method": {"name": "r²SCAN, from cells of slightly less and more volume with the shape and atoms relaxed, at 0 K", "program": "dft", "known_error": "In our tests of r²SCAN on three strongly magnetic metals, the net moment's fall with pressure was within 12% of the measured one in two of them, but three times too small in YFe₂, and in 29 crystals whose d ln m/d ln V was 1 or more, another meta-GGA found no magnetic order in half, and typically differed by a factor of two in the rest."}, "notes": ["The values leave out spin–orbit coupling.", "The remaining notes are on the crystal's structure and ground state.", "r²SCAN puts the magnetic metals Cr, Fe and Co too low in energy beside many of their compounds, so one that has been made can seem unstable, most of all where that element is among its competing phases.", "r²SCAN can give a metal moments that are too large, or that the real one lacks, and can choose the wrong order."], "caution": "The crystal's structure or ground state is in some doubt; see the notes after the results.", "values": {"log_moment_slope_with_log_volume": 0.87, "hydrostatic_bulk_modulus_GPa": 329}, "structure": {"cell": {"a": 4.361, "b": 2.725, "c": 14.083}, "sites": [["Fe", "2a", 0, 0, 0], ["Ir", "2a", 0, 0, 0.3339], ["Ir", "2a", 0, 0, 0.6623], ["Ir", "2b", 0.5, 0, 0.1079], ["Ir", "2b", 0.5, 0, 0.4448], ["Ir", "2b", 0.5, 0, 0.7782]], "relaxed_in": "r²SCAN", "starting_structure": "a calculated one from the Alexandria database"}, "ground_state": {"method": "r²SCAN", "program": "dft", "energy_above_hull_meV_per_atom": 71, "magnetic_order": "ferromagnetic"}, "notes_on_the_results": {"notes": ["With 2% less and more volume (steps of 0.02 in ln V), and the shape and atoms relaxed, in the same magnetic order, the pressure changes by +6.90 and −6.25 GPa, which is a bulk modulus of 329 GPa. Each 1% of volume changes a by 0.31%, b by 0.33% and c by 0.35%.", "The integral of the spin density's size, which is 0.65 μB per atom, changes by −1.79% when squeezed and by +1.70% when stretched, so d ln m/d ln V is 0.87. The net moment changes by −0.064 and +0.060 μB per formula unit.", "The remaining notes are on the crystal's structure and ground state.", "Another structure of this formula, one from Alexandria in space group Cmmm, lies 49 meV per atom below the crystal."]}, "run_times": {"this_property": ["r²SCAN relaxation in a fixed cell, 8 runs (6 atoms, 1,080 k-points, spin-polarised): from 27 s (2 steps) to 68 s (4 steps) on 16 vCPUs (Intel Xeon), summing to 5.5 min."]}}